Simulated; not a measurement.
{"formula": "LiUI6", "space_group": "C2", "property": "effective masses", "method": {"name": "r²SCAN+rVV10 without spin–orbit coupling or phonons, as the bare bands' conductivity masses, averaged over each edge's carriers at 300 K", "program": "The DFT code and BoltzTraP2 26.3.1"}, "notes": ["A carrier's mass is the harmonic mean over directions.", "The distance to the next band is the least at one k-point, among the states within 0.1 eV of the edge.", "The moments are held in their order, which a real crystal may have lost at 300 K. Another order, even of nearly the same energy, can halve or double a heavy mass.", "Values are capped at 50 mₑ. A heavier mass is only rough, and the interpolation's noise can make it far too light.", "In reality an actinide's 5f bands are much changed by spin–orbit coupling and by correlation, which are left out, so the figures for any edge that is made of them are only a rough guide.", "The remaining notes are on the crystal's structure and ground state.", "A partly filled 5f shell has several states in r²SCAN, and a calculation can end in one that is up to 0.1 eV per atom above the lowest, with another gap and another ranking of the magnetic orders.", "The ground state's moments on uranium are the spins alone, without the orbital moments that spin–orbit coupling brings. The real moments on uranium, and their order, may be quite different, or they may vanish.", "r²SCAN puts the filled 5f levels of uranium too high and the empty ones too low, so the real gap may be much wider than r²SCAN's, as it was by 1.5 to 2 eV in our tests of three dioxides.", "r²SCAN+rVV10 can choose the wrong magnetic order, or give one to a crystal that really has none."], "caution": "Some of these results are doubtful; see the notes after them.", "structure": {"cell": {"a": 7.341, "b": 12.638, "c": 7.233, "beta": 109.1}, "sites": [["Li", "2a", 0, 0, 0], ["U", "2b", 0, 0.1459, 0.5], ["I", "4c", 0.2373, 0.9802, 0.7525], ["I", "4c", 0.2399, 0.3069, 0.7499], ["I", "4c", 0.2547, 0.1446, 0.2619]], "relaxed_in": "r²SCAN+rVV10", "starting_structure": "a calculated one from the Materials Project"}, "values": {"electron_mass_mₑ": 11, "electron_masses_by_direction_mₑ": {"along b": 7.5, "along a": 8.2, "normal to the ab plane": "over 50"}, "electron_density_of_states_mass_mₑ": 14, "effective_density_of_conduction_states_at_300_K_per_cm3": 1.3e+21, "distance_to_the_next_conduction_band_of_its_spin_eV": 0.0, "hole_mass_mₑ": 1.2, "hole_masses_by_direction_mₑ": {"along b": 0.72, "at 10° from [101]": 1.1, "at 9° from [10−1]": 7.8}, "hole_density_of_states_mass_mₑ": 1.8, "effective_density_of_valence_states_at_300_K_per_cm3": 6.2e+19, "distance_to_the_next_valence_band_of_its_spin_eV": 0.1}, "ground_state": {"method": "r²SCAN+rVV10", "program": "dft", "energy_above_hull_meV_per_atom": 7, "magnetic_order": "antiferromagnetic"}, "notes_on_the_results": {"notes": ["Electrons: 7.51 mₑ along b, 8.19 along a and 140 normal to the ab plane, with a harmonic mean of 11.4. Their density-of-states mass, with all bands and valleys, is 13.7 mₑ. At the edge's own wavevector, the next band of its spin lies 0.07 eV higher. Among the states within 0.1 eV of the edge, that vertical distance falls to zero.", "The magnetic cell is twice as large as the crystal's primitive cell. That folds the bands, so the next band can be the same one, brought from another wavevector.", "The remaining notes are on the crystal's structure and ground state.", "Started from a learned potential's guess instead, DFT relaxes the crystal into another form, with space group P-31m and 39.93 Å³ per atom, which is 8 meV per atom lower.", "The crystal lies 7 meV per atom above another structure of this formula, one from Alexandria in space group P-31m."], "on_the_method": {"known_error": "We have no test on magnets or on bands as narrow as its electrons', whose masses depend strongly on the functional, and whose real carriers often hop as small polarons."}}, "run_times": {"this_property": ["r²SCAN+rVV10 single point with band energies, 5 runs (16 atoms, 75 k-points, spin-polarised): from 74 s (bands at 34 k-points) to 5.0 min (bands at 320 k-points) on 16 vCPUs (Intel Xeon), summing to 16 min.", "BoltzTraP2, band interpolation and Boltzmann transport (16 atoms, 24 bands, 502 irreducible k-points): 11 s on 4 vCPUs (Intel Xeon).", "Together these used 4.3 vCPU-hours."]}}